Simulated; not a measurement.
{"formula": "Hf", "space_group": "P6_3/mmc", "property": "the elastic constants, and the bulk, shear and Young's moduli", "method": {"name": "small strains, starting from the crystal as relaxed in LDA", "program": "our DFT code", "run_in": "LDA", "as_run": ["Our DFT code strained the relaxed crystal, in LDA."], "in_general": "The cell is strained slightly along each independent direction, its atoms are relaxed, and the elastic constants are read from the stresses, in the ground state's own method and magnetic order. The moduli are Hill's means for a dense polycrystal at 0 K. They say how a perfect crystal gives at first, and nothing of when it yields or breaks. Our DFT code, VASP or ABINIT gives the forces and stresses, and our own scripts fit the constants to them. Outside our DFT code they also relax the atoms, and they correct VASP's stress for its cutoff."}, "notes": ["Our DFT code strained the relaxed crystal, in LDA."], "structure": {"cell": {"a": 3.119, "c": 4.944}, "sites": [["Hf", "2c", "1/3", "2/3", 0.25]], "relaxed_in": "LDA", "starting_structure": "a measured one from the Crystallography Open Database"}, "values": {"bulk_modulus_in_GPa": 120, "shear_modulus_in_GPa": 53, "Young's_modulus_in_GPa": 140}, "notes_on_the_results": {"notes": ["Elastic constants in GPa (atoms relaxed under strains of about 2%, x along a and y in the plane of a and b): C₁₁ = 193, C₁₂ = 78.8, C₁₃ = 81.7, C₃₃ = 215, C₄₄ = 46.4.", "A polycrystal, by Hill's mean: bulk modulus 120 GPa, shear modulus 53.5 GPa, Young's modulus 140 GPa, Poisson's ratio 0.31."]}, "run_times": {"this_calculation": ["Our DFT code, LDA relaxation in a fixed cell for the elastic constants, 2 runs (2 atoms, 11,492 k-points, 1 step): 7 s each on 4 vCPUs (AMD EPYC).", "Our DFT code, LDA relaxation in a fixed cell for the elastic constants, 2 runs (2 atoms, 11,492 k-points, 3 steps): 21 to 22 s each on 16 vCPUs (AMD EPYC).", "Together these used 12 vCPU-minutes."]}}